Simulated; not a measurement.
{"formula": "Fe2ScSnO6", "space_group": "P1", "property": "relaxed structure and formation energy", "method": {"name": "r²SCAN+U (U = 2.5 eV on Fe)", "program": "dft", "known_error": "On oxides and halides with a U in our tests, it missed measured formation enthalpies by 0.03 eV per atom and volumes by 1% on average. Its competing phases and elements may have used any of our builds. Put on one zero, their energies agreed within 0.13 meV per atom in nine of ten, but about one magnetic run in fifty ended in another state."}, "notes": ["A learned potential took the relaxation's first steps, and DFT finished it. No distortion of lower symmetry was looked for, except any that an order of spins or orbitals brings, so the crystal may be unstable against one.", "The values with spin–orbit coupling rest on a further run, with no atom moved and the spins started along c. All the others leave it out.", "The hull is built from a list of measured and predicted phases of these elements, in the same method. Most of those were relaxed by a learned potential and then loosely by DFT, which in a few left the potential's cell as it was.", "The energies of the metals with a U, and of O₂, F₂ and Cl₂, each have a shift that is fitted to measured formation enthalpies.", "A label such as Fe1 counts that element's sites, in the structure's order.", "Our list of phases has no other structure of this formula, so none was compared.", "In our tests on oxides, the gap in r²SCAN with a U missed measured ones by 0.5 eV on average, and was about as often too wide as too narrow.", "r²SCAN+U can choose the wrong magnetic order, or give one to a crystal that really has none."], "caution": "Some of these results are doubtful; see the notes after them.", "values": {"formation_energy_eV_per_atom": -2.269, "energy_above_hull_meV_per_atom": 30, "band_gap_eV": 1.22, "gap_is_direct": false, "least_direct_gap_eV": 2.27, "density_g_per_cm3": 5.47, "volume_Å3_per_atom": 11.28, "magnetic_order": "ferrimagnetic", "kind_of_order_is_decided_in_this_method": true, "net_moment_μB_per_formula_unit": 1.0, "formation_energy_with_spin_orbit_eV_per_atom": -2.266, "band_gap_with_spin_orbit_eV": 1.22, "dimensions_of_bonding": 3, "is_polar": true, "nearest_neighbours_Å": {"Fe–O": 1.97, "Sn–O": 2.02, "Sc–O": 2.07}, "neighbours": {"Fe1": "6 O at 2.01 to 2.31 Å [FeO₆ octahedron, uneven bonds, angles 76 to 105°]", "Fe2": "6 O at 1.97 to 2.15 Å [FeO₆ octahedron, angles 79 to 104°]", "Sc": "6 O at 2.07 to 2.21 Å [ScO₆ octahedron, angles 77 to 103°]", "Sn": "6 O at 2.02 to 2.13 Å [SnO₆ octahedron, angles 81 to 101°]", "O1, O3, O4 and O5": "1 Sn at 2.02 to 2.13 Å, 2 Fe at 1.99 to 2.20 Å and 1 Sc at 2.10 to 2.21 Å", "O2 and O6": "2 Fe (1 at 1.97 and 1 at 2.26 to 2.31 Å), 1 Sc at 2.07 Å and 1 Sn at 2.11 to 2.12 Å"}, "shortest_distances_of_other_pairs_Å": {"Fe–Sc": 2.95, "Fe–Sn": 2.97, "Fe–Fe": 3.76, "Sc–Sn": 3.78}, "lowest_mixture_of_other_formulas": [{"formula": "Fe3O4", "space_group": "Imma", "share_of_atoms": 0.438, "formation_energy_eV_per_atom": -1.65, "structure_is_from": "the Materials Project"}, {"formula": "SnO2", "space_group": "P4_2/mnm", "share_of_atoms": 0.3, "formation_energy_eV_per_atom": -1.968, "structure_is_from": "the Materials Project"}, {"formula": "Sc2O3", "space_group": "Ia-3", "share_of_atoms": 0.25, "formation_energy_eV_per_atom": -3.946, "structure_is_from": "the Materials Project"}, {"formula": "Fe", "share_of_atoms": 0.013}], "energy_above_that_mixture_meV_per_atom": 30}, "structure": {"cell": {"a": 5.236, "b": 5.253, "c": 5.597, "alpha": 117.18, "beta": 90.78, "gamma": 119.86}, "sites": [["Fe", "1a", 0, 0, 0], ["Fe", "1a", 0.4889, 0.9829, 0.4843], ["Sc", "1a", 0.2787, 0.5619, 0.8598], ["Sn", "1a", 0.7847, 0.5761, 0.3728], ["O", "1a", 0.0842, 0.4936, 0.1807], ["O", "1a", 0.1957, 0.0732, 0.6611], ["O", "1a", 0.3928, 0.0835, 0.1739], ["O", "1a", 0.5892, 0.7855, 0.6717], ["O", "1a", 0.675, 0.7722, 0.1816], ["O", "1a", 0.8696, 0.4536, 0.6613]], "relaxed_in": "r²SCAN+U (U = 2.5 eV on Fe)", "before_relaxation": {"source": "a calculated one from the Alexandria database", "space_group": "P1", "cell": {"a": 5.305, "b": 5.315, "c": 5.659, "alpha": 117.22, "beta": 90.63, "gamma": 119.88}, "sites": [["Fe", "1a", 0, 0, 0], ["Fe", "1a", 0.4882, 0.9798, 0.476], ["Sc", "1a", 0.2781, 0.5593, 0.8522], ["Sn", "1a", 0.7864, 0.5765, 0.37], ["O", "1a", 0.0876, 0.4961, 0.177], ["O", "1a", 0.1975, 0.0748, 0.6576], ["O", "1a", 0.3975, 0.0824, 0.1706], ["O", "1a", 0.5859, 0.7826, 0.6658], ["O", "1a", 0.6739, 0.7692, 0.1759], ["O", "1a", 0.8715, 0.4511, 0.6572]]}}, "notes_on_the_results": {"notes": ["Through its 6 O, Fe1 shares a face with 1 Sn, edges with 3 Sc, and corners with 6 Fe (Fe–O–Fe 129 to 134°) and 3 Sn. Through its 6 O, Fe2 shares a face with 1 Sc, edges with 3 Sn, and corners with 6 Fe (Fe–O–Fe 129 to 134°) and 3 Sc. Through its 6 O, Sc shares a face with 1 Fe, edges with 3 Fe, and corners with 3 Fe and 6 Sn. Through its 6 O, Sn shares a face with 1 Fe, edges with 3 Fe, and corners with 3 Fe and 6 Sc.", "The formation energy is relative to Fe's fitted energy, hcp Sc (ferromagnetic in r²SCAN, unlike the real metal; the moments lower that metal by about 40 meV per Sc atom), grey Sn and O₂'s fitted energy.", "The lowest calculated mixture of competing phases rests on the fitted energy of Fe, with which that metal's compounds are usually off by 0.1 eV for each of its atoms, and seldom by over 0.3. Alloys and other metal-rich compounds of Fe are left out in r²SCAN+U, and one of them might lower the mixture.", "Occupations of the d shells' natural orbitals, out of 1 for each spin, with U = 2.5 eV on Fe: Fe1, majority 1.00 × 2, 0.99 × 3 and minority 0.98, 0.13, 0.08, 0.04 × 2; Fe2, majority 1.00 × 3, 0.99 × 2 and minority 0.26 × 2, 0.10, 0.09 × 2.", "The electrons with a U may settle in several states, and this is the lowest that a search found in this cell.", "The band gap runs from the top of the valence bands at a point near k = (0.1, 0.07, 0.39) in the majority spin to the bottom of the conduction bands at Γ in the other. The least direct gap within one spin lies at a point near k = (0, 0, 0.23). Here k is in the reciprocal axes of the conventional cell."]}, "run_times": {"relaxation_and_ground_state": ["The learned potential PET-OMat, first guess at the structure, which DFT may not use (10 atoms): 10 s on 4 vCPUs (AMD EPYC).", "r²SCAN+U single point, 11 runs (10 atoms): from 14 s (100 k-points, light settings) to 49 s (100 k-points, spin-polarised) on 4 vCPUs (AMD EPYC), summing to 5.0 min.", "r²SCAN+U single point, 14 runs (20 atoms, 40 k-points, spin-polarised, light settings): 15 to 28 s each on 16 vCPUs (AMD EPYC), summing to 4.4 min.", "r²SCAN+U search for the lowest filling of the orbitals, 2 runs (10 atoms, 3×3×3 k-mesh, spin-polarised, light settings): 25 s to 1.8 min each on 4 vCPUs (AMD EPYC).", "r²SCAN+U relaxation, 4 runs (10 atoms, spin-polarised): from 37 s (100 k-points, 9 steps) to 52 s (100 k-points, 8 steps) on 16 vCPUs (AMD EPYC), summing to 2.9 min.", "r²SCAN+U single point with band energies, 2 runs (10 atoms, 7×7×7 k-mesh, spin-polarised): 22 s (bands at 30 k-points) and 34 s (bands at 262 k-points) on 16 vCPUs (AMD EPYC).", "r²SCAN+U single point with band energies (10 atoms, 60 k-points, bands at 21 k-points, spin-polarised): 19 s on 4 vCPUs (AMD EPYC).", "r²SCAN+U+SOC single point with band energies (10 atoms, 60 k-points, bands at 21 k-points): 58 s on 16 vCPUs (AMD EPYC).", "Together these used 3.0 vCPU-hours."]}}